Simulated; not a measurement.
{"formula": "LaMgCuAu", "space_group": "F-43m", "property": "Mössbauer parameters", "of": {"nucleus": "197Au"}, "method": {"name": "r²SCAN", "program": "dft", "known_error": "In our tests on ten salts, and no alloy, its splittings missed the measured ones by 0.4 mm/s on average, and by as much where they were small."}, "notes": ["The parameters are for atoms at rest. They are calculated with harder PAW data than usual. Velocities are for the γ ray of 77.3 keV.", "The line was fitted to shifts from −1.47 to +2.45 mm/s, so one outside that range may be further off.", "The values leave out spin–orbit coupling."], "structure": {"cell": {"a": 7.039}, "sites": [["La", "4a", 0, 0, 0], ["Mg", "4b", 0.5, 0.5, 0.5], ["Cu", "4c", 0.25, 0.25, 0.25], ["Au", "4d", 0.75, 0.75, 0.75]], "relaxed_in": "r²SCAN", "starting_structure": "a calculated one from the Alexandria database"}, "values": {"sites": {"Au": {"isomer_shift_mm_per_s": null, "quadrupole_splitting_mm_per_s": 0}}}, "ground_state": {"method": "r²SCAN", "program": "dft", "energy_above_hull_meV_per_atom": 122, "magnetic_order": "none"}, "notes_on_the_results": {"notes": ["At Au the isomer shift comes out as +6.43 mm/s.", "By Löwdin's projections, Au's d orbitals hold 9.64 electrons. These counts move charge from anions to cations, so they compare only between sites with like neighbours, and to about 0.03 electron.", "The isomer shift is against a source in Pt, from the density at the nucleus by a straight line that is fitted to the measured shifts of 12 sites. It misses those by nearly a fifth of their range, so the shift isn't given as a value."]}, "run_times": {"this_property": ["r²SCAN single point with electric field gradients, 2 runs (4 atoms, 800 eV cutoff): 29 s (17×17×17 k-mesh) and 3.7 min (23×23×23 k-mesh) on 4 vCPUs.", "r²SCAN single point (4 atoms, 14×14×14 k-mesh): 37 s on 4 vCPUs (Intel Xeon).", "Together these used 19 vCPU-minutes."]}}